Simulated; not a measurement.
{"formula": "Sc2Fe3Ru", "space_group": "P6_3/mmc", "property": "Bader charges", "method": {"name": "r²SCAN, with Bader's analysis of the density", "program": "our DFT code", "known_error": "In our tests on over 100 crystals, our DFT code's and VASP's mean charges of an element differed by 0.01 e in the median, and by about 0.3 e at most, in perchlorates, where our DFT code's match a calculation with all the electrons."}, "notes": ["A Bader charge is not an oxidation state: in a salt it's usually smaller, and in an alloy it also counts how the atoms share the space.", "Our own script averages the atoms' charges, and gives any maximum of the density on a bond between two like atoms of a non-metal or metalloid to those atoms.", "Electrons between the atoms, as in an electride, count as an atom's unless the density has a maximum there.", "The remaining notes are on the crystal's structure and ground state.", "r²SCAN puts the magnetic metals Cr, Fe and Co too low in energy beside many of their compounds, so one that has been made can seem unstable, most of all where that element is among its competing phases.", "r²SCAN can give a metal moments that are too large, or that the real one lacks, and can choose the wrong order."], "caution": "The crystal's structure or ground state is in some doubt; see the notes after the results.", "values": {"mean_charges_e": {"Sc": 1.48, "Fe": -0.48, "Ru": -1.52}, "mean_basin_volumes_Å3": {"Sc": 11.0, "Fe": 15.6, "Ru": 21.9}}, "structure": {"cell": {"a": 4.998, "c": 8.39}, "sites": [["Sc", "4f", "1/3", "2/3", 0.0631], ["Fe", "6h", 0.8304, 0.6608, 0.25], ["Ru", "2a", 0, 0, 0]], "relaxed_in": "r²SCAN", "starting_structure": "a calculated one from the Materials Project"}, "ground_state": {"method": "r²SCAN", "program": "our DFT code", "energy_above_hull_meV_per_atom": 21, "magnetic_order": "ferrimagnetic"}, "notes_on_the_results": {"notes": ["The remaining notes are on the crystal's structure and ground state.", "Another structure of this formula, one from Alexandria in space group R-3m, lies 20 meV per atom below the crystal."]}, "run_times": {"this_property": ["Our DFT code, r²SCAN single point with Bader charges (12 atoms, 600 k-points, spin-polarised): 34 s on 16 vCPUs (AMD EPYC)."]}}